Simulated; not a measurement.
{"formula": "C18H18Bi2Br6S4", "space_group": "P-1", "property": "band gap under pressure", "method": {"name": "r²SCAN+rVV10, from cells of slightly less and more volume with the shape and atoms relaxed, at 0 K", "program": "dft", "known_error": "In our tests of r²SCAN on nine mostly stiff crystals without moments, the gap's dE/d ln V was on average 1.0 eV from the measured one and its dE/dP 7 meV per GPa, though a soft crystal's error per GPa can be many times that."}, "notes": ["Its molecules, chains or layers are only weakly bound to one another, so the modulus, and any slope per GPa, is rough.", "The slopes leave out spin–orbit coupling, which can change them.", "The remaining notes are on the crystal's structure and ground state.", "Without spin–orbit coupling, the gap in r²SCAN+rVV10 of a compound of Pb, Bi or Po can be far wider than the real one, as it is in PbTe and Bi₂Te₃.", "With spin–orbit coupling a gap in r²SCAN+rVV10 is usually too narrow, so it needn't be nearer the real one than the gap without."], "caution": "Some of these results are doubtful; see the notes after them.", "structure": {"cell": {"a": 6.908, "b": 9.369, "c": 11.502, "alpha": 90.81, "beta": 95.22, "gamma": 109.85}, "sites": [["Bi", "2i", 0.2014, 0.4535, 0.3925], ["C", "2i", 0.0111, 0.2019, 0.1506], ["C", "2i", 0.0657, 0.2294, 0.0372], ["C", "2i", 0.0952, 0.1104, 0.2201], ["C", "2i", 0.1951, 0.591, 0.888], ["C", "2i", 0.2084, 0.1734, 0.9951], ["C", "2i", 0.2383, 0.0541, 0.1778], ["C", "2i", 0.2433, 0.0235, 0.6507], ["C", "2i", 0.2984, 0.086, 0.0648], ["C", "2i", 0.4402, 0.0262, 0.0202], ["H", "2i", -0.003, 0.2946, 0.981], ["H", "2i", 0.0474, 0.5081, 0.905], ["H", "2i", 0.251, 0.1968, 0.9072], ["H", "2i", 0.2687, 0.1398, 0.6266], ["H", "2i", 0.2806, 0.6536, 0.9679], ["H", "2i", 0.2887, 0.535, 0.8474], ["H", "2i", 0.3013, 0.9834, 0.232], ["H", "2i", 0.3062, 1.0224, 0.7408], ["H", "2i", 0.3162, -0.0313, 0.5928], ["S", "2i", 0.0348, 0.0796, 0.3661], ["S", "2i", 0.1523, 0.7194, 0.7833], ["Br", "2i", 0.0139, 0.3393, 0.619], ["Br", "2i", 0.3914, 0.5876, 0.2058], ["Br", "2i", 0.4718, 0.6849, 0.5541]], "relaxed_in": "r²SCAN+rVV10", "starting_structure": "a measured one from the Crystallography Open Database"}, "values": {"gap_slope_with_pressure_meV_per_GPa": 23.7, "gap_slope_with_log_volume_eV": -0.25, "least_direct_gap_slope_with_log_volume_eV": null, "hydrostatic_bulk_modulus_GPa": 10.7}, "ground_state": {"method": "r²SCAN+rVV10", "program": "dft", "energy_above_hull_meV_per_atom": 139, "band_gap_eV": 2.43, "band_gap_with_spin_orbit_eV": 1.77, "magnetic_order": "none"}, "notes_on_the_results": {"notes": ["With 2% less and more volume (steps of 0.02 in ln V), and the shape and atoms relaxed, the pressure changes by +0.23 and −0.19 GPa, which is a bulk modulus of 10.7 GPa. Each 1% of volume changes a by 0.42%, b by 0.42% and c by 0.16%, and the angles too.", "The r²SCAN+rVV10 gap changes by +3 meV when squeezed and by −7 meV when stretched, so dE/d ln V is −0.25 eV and dE/dP is 23.7 meV per GPa. The two sides differ, so that slope is rough.", "The least direct gap changes by −15 meV when squeezed and by +7 meV when stretched. Those make no single slope. The squeezed side alone gives a dE/d ln V of 0.76 eV and the stretched side 0.33, and neither counts as a result.", "A slope of under 1 eV in the volume is within the method's error, so even its sign is unsure."]}, "run_times": {"this_property": ["r²SCAN+rVV10 relaxation in a fixed cell, 11 runs (48 atoms, 60 k-points): from 27 s (1 step) to 1.7 min (10 steps) on 16 vCPUs, summing to 12 min.", "r²SCAN+rVV10 single point with band energies, 3 runs (48 atoms, 18 k-points): from 16 s to 22 s (both of those: bands at 42 k-points) on 16 vCPUs (AMD EPYC), summing to 57 s.", "Together these used 3.6 vCPU-hours."]}}